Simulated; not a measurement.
{"formula": "La2Ni2Zn", "space_group": "Immm", "property": "surface energy and work function", "of": {"face": "(0 0 1)", "termination": "La, with Ni2Zn at 1.66 Å beneath it as cut"}, "method": {"name": "r²SCAN on a slab", "program": "dft", "known_error": "In our r²SCAN tests, work functions were 0.2 eV too low on average and up to 0.7 (37 faces of 16 crystals), and five elements' mean surface energies within 21% of measurement; compounds' are untested."}, "notes": ["The slab has no spin, so any moment that Ni would take up at the face is left out.", "The surface stress is rough: in our test on one face of a metal, it went from 0.8 to 1.9 N/m with the mesh and the thickness.", "The cut breaks 16.6 La–La (3.63 Å), 16.6 La–Ni (2.89 Å) and 16.6 La–Zn (3.37 Å) bonds per nm², for the two new faces together.", "The slab is bare and stoichiometric. A learned potential (PET-OMat) chose its cut and starting positions, from which r²SCAN relaxed it. A reconstruction may have been missed, and no other thickness was tried."], "structure": {"cell": {"a": 4.41, "b": 5.48, "c": 8.415}, "sites": [["La", "4i", 0, 0, 0.3033], ["Ni", "4g", 0, 0.2473, 0], ["Zn", "2b", 0, 0.5, 0.5]], "relaxed_in": "r²SCAN", "starting_structure": "a calculated one from the Materials Project", "slab": {"atoms": 20, "thickness_A": 16.8, "surface_cell": {"a": 4.41, "b": 5.48, "gamma": 90.0}}}, "values": {"surface_energy_J_per_m2": 0.94, "work_function_eV": 2.3, "tensile_surface_stress_averaged_over_directions_N_per_m": 2.5, "outer_atoms_move_out_from_slab_middle_A": {"La": -0.2}}, "ground_state": {"method": "r²SCAN", "program": "dft", "energy_above_hull_meV_per_atom": 3, "magnetic_order": "none"}, "run_times": {"this_property": ["The learned potential PET-OMat, first guess at the structure, which DFT may not use (5 atoms): 9 s on 4 vCPUs (Intel Xeon).", "The learned potential PET-OMat, screening and relaxations of candidate slabs, 3 runs (at most 112 atoms): from 29 s (1 face) to 2.8 min (13 faces) on 16 vCPUs (Intel Xeon), summing to 3.8 min.", "r²SCAN relaxation in a fixed cell, 4 runs (cell with vacuum): from 27 s (15 atoms, 81 k-points, 5 steps) to 79 s (40 atoms, 28 k-points, 6 steps) on 16 vCPUs (AMD EPYC), summing to 3.5 min.", "r²SCAN single point, 6 runs: from 27 s (15 atoms, 169 k-points, cell with vacuum) to 83 s (40 atoms, 60 k-points, cell with vacuum) on 16 vCPUs (AMD EPYC), summing to 4.7 min.", "r²SCAN single point, 2 runs (5 atoms): 21 s (1,700 k-points) and 45 s (2,080 k-points) on 4 vCPUs (AMD EPYC).", "Together these used 3.3 vCPU-hours.", "These runs were for 4 cuts of its faces together."]}}